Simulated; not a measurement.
{"formula": "RhPtGa2", "space_group": "P4/mmm", "property": "optical response and colour of a metal", "method": {"name": "r²SCAN", "program": "our DFT code", "known_error": "In our tests on 21 metals, its reflectance near 633 nm missed the measured one by 4 percentage points in the median, but by 19 to 28 in copper, TiN and AuAl₂, and in an earlier test by 38 in VN."}, "notes": ["The spectrum is that of independent particles, without local fields or spin–orbit coupling. The free electrons' damping isn't calculated, but taken as 0.1 eV. The transitions between bands are smeared by 0.1 eV, and their lifetimes, which would smooth peaks and dips, are left out.", "A reflectance is a flat surface's at normal incidence, and the colour is that of its mirror reflection in daylight. They and ε are means over polarisations. The film is free-standing and has that mean ε, and the sunlight is AM1.5G. The sphere is far smaller than the wavelength, and a value for a range is a mean over photon energy.", "The lowest plasmon is taken as the first energy at which ε₁ rises through zero with an ε₂ under 2, or under 5 if that zero is sharp. The strongest peak of energy loss can lie far higher. Over 8 eV ε₁ often grazes zero, so the plasmon can be many eV wide, and another zero could have counted. Its energy hasn't been tested against measurement."], "structure": {"cell": {"a": 4.049, "c": 3.459}, "sites": [["Rh", "1a", 0, 0, 0], ["Pt", "1c", 0.5, 0.5, 0], ["Ga", "2e", 0, 0.5, 0.5]], "relaxed_in": "r²SCAN", "starting_structure": "a calculated one from the Alexandria database"}, "values": {"unscreened_plasma_energy_of_free_electrons_eV": 6.63, "least_unscreened_plasma_energy_over_polarisations_eV": 5.16, "polarisation_of_plasmon_and_onset": "along c", "lowest_plasmon_eV": 18.71, "interband_onset_eV": null, "reflectance_percent": {"450 nm": 47, "550 nm": 46, "633 nm": 49, "650 nm": 51}, "permittivity_at_633_nm": {"ε1": 0.66, "ε2": 12}, "interband_ε2": {"0.5 eV": 24, "0.75 eV": 15, "1 eV": 21, "1.25 eV": 15, "1.5 eV": 13, "2 eV": 12, "3 eV": 13, "5 eV": 7.5}, "colour_CIELAB": {"L*": 74, "a*": 1, "b*": 0, "C*": 1}, "sunlight_absorbed_by_an_opaque_piece_percent": 41, "daylight_through_a_10_nm_film_percent": 32, "width_of_hyperbolic_range_eV": 0.0, "absorption_of_a_small_sphere_in_water_um2_per_um3": {"400 to 700 nm": 17, "700 to 1350 nm": 6.1}, "mean_interband_ε2_from_800_to_2500_nm": 17}, "ground_state": {"method": "r²SCAN", "program": "our DFT code", "energy_above_hull_meV_per_atom": 91, "magnetic_order": "none"}, "repeats": [{"of": "a metal's optical spectrum", "report": ["Where the record gives no value, any figure that this repeat has for it isn't a value either.", "Optical spectrum by independent particles, in VASP with r²SCAN, on the structure that r²SCAN relaxed in our DFT code, without local fields or spin–orbit coupling. It takes from our DFT code what the highest bands add to ε₁. The free electrons' damping isn't calculated, but taken as 0.1 eV. VASP smears the transitions by 0.19 eV, against 0.1 in our DFT code, so more of the lowest ones' absorption can show at 0.5 eV.", "The free electrons' plasma energy is 6.57 eV (5.2 across c and 8.7 along c). The plasmon is given for light polarised along c, where the crystal conducts best. That polarisation's ε₁ first rises through zero at 4.84 eV, but with an ε₂ of 7.7 that is too damped to count as a plasmon. The lowest zero that is sharp, or has little loss, is the plasmon at 18.80 eV.", "The transitions between bands give a mean ε₂ of 21 at 0.5 eV, 21 at 1 eV, 12 at 2 eV, 13 at 3 eV and 7.5 at 5 eV. Up to 8 eV, it has a peak of 11 at 6.9 eV. For light polarised along c, their ε₂ is already over 1 at 0.3 eV, the lowest energy that is looked at, so no onset is given. A clear window, in which it stays under 1 just above the plasmon, is looked for only where the plasmon lies under 5 eV.", "At 633 nm (1.96 eV) the mean ε is 0.39 + 12i, which carries no surface plasmon at this wavelength, so that the quality −ε₁/ε₂ counts as 0, and a flat surface reflects 50%, as a mean over polarisations. By axis, ε is 4.4 + 14i across c and −7.6 + 9.6i along c. By axis it reflects 43% across c and 63% along c, a contrast of 19 points by the unrounded values.", "It reflects 46% at 450 nm, 47% at 550 nm and 51% at 650 nm. In daylight that is a lightness L* of 75, with a* = 1 (red is positive and green negative) and b* = 1 (yellow is positive and blue negative), for a chroma of 2.", "An opaque piece absorbs 40% of sunlight (AM1.5G), and a free film 10 nm thick, with its ε averaged over directions, would pass 32% of daylight.", "A sphere of it in water, far smaller than the wavelength, has a cross-section for absorption, in μm² for each μm³, of 17 from 400 to 700 nm and 6.0 from 700 to 1350 nm, as means over photon energy. It has no strong, clear peak between 0.5 and 5 eV, but rises to 47 by 5 eV. The sphere's plasmon needs ε₁ near −3.5 and a small ε₂.", "From 800 to 2500 nm the transitions between bands give a mean ε₂ of 18. Within that range their ε₂ is 21 at 0.5 eV, 19 at 0.75 eV, 21 at 1 eV, 15 at 1.25 eV and 13 at 1.5 eV.", "From 1.57 eV to 4.84 eV, ε₁ is negative for one polarisation and positive for another, and that is the widest of several such stretches. But to count as hyperbolic it has to be larger in size than ε₂ in both, and no such range is 0.05 eV wide. Within that stretch it comes nearest at 2.04 eV, where ε is 4.9 + 14i across c and −5.8 + 10i along c.", "These values are from the mean of the spectra on several k-meshes, whose plasma energies are 6.4, 6.6 and 6.6 eV."]}], "notes_on_the_results": {"notes": ["The free electrons' plasma energy is 6.63 eV (5.2 across c and 8.9 along c). The plasmon is given for light polarised along c, where the crystal conducts best. That polarisation's ε₁ first rises through zero at 4.35 eV, but with an ε₂ of 8.2 that is too damped to count as a plasmon. The lowest zero that is sharp, or has little loss, is the plasmon at 18.71 eV.", "Up to 8 eV, the mean ε₂ of the transitions between bands has local peaks of 21 at 1.0 eV, 14 at 2.6 eV and 11 at 7.0 eV. For light polarised along c, the ε₂ of the transitions between bands is already over 1 at 0.3 eV, the lowest energy that is looked at, so no onset is given. A clear window, in which it stays under 1 just above the plasmon, is looked for only where the plasmon lies under 5 eV.", "At 633 nm, by axis, ε is 4.5 + 14i across c and −7.0 + 9.1i along c. Depending on the polarisation, it reflects 43% across c and 61% along c, a contrast of 18 points.", "The absorption of a small sphere of it in water has no strong, clear peak between 0.5 and 5 eV, but rises to 47 μm² per μm³ by 5 eV. The sphere's plasmon needs ε₁ near −3.5 and a small ε₂.", "From 1.57 eV to 4.03 eV, ε₁ is negative for one polarisation and positive for another, and that is the widest of several such stretches. But to count as hyperbolic it has to be larger in size than ε₂ in both, and no such range is 0.05 eV wide. Within that stretch it comes nearest at 2.08 eV, where ε is 5.1 + 14i across c and −4.4 + 11i along c."]}, "run_times": {"this_property": ["Our DFT code, r²SCAN single point with independent-particle optics (4 atoms, 1,008 k-points, 252-point k-mesh for the optics, 61 bands, k·p interpolation between the k-points): 25 s on 4 vCPUs (AMD EPYC)."]}}